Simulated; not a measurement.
{"formula": "Pr2O2Te", "space_group": "I4/mmm", "property": "dielectric response", "method": {"name": "r²SCAN perturbation theory, at 0 K", "program": "our DFT code", "known_error": "In our tests against measurements, in r²SCAN, electronic permittivities of main-group and closed-shell compounds were typically 4% too high (65 crystals), and static ones under 20 were 4% off (85, mostly measured at room temperature); in oxides with 4f in the core, three electronic ones were within 7% and four static ones under 30 were 1 to 22% off."}, "notes": ["The indices and the reflectance, at normal incidence, hold well below the gap and above the vibrations, and the polarisability is by Clausius and Mossotti's relation. A single permittivity is a mean over directions, and the single index and the reflectance follow from the mean electronic permittivity. The principal indices are listed lowest first, and the birefringence is their spread.", "Tensors have x along a and y in the plane of a and b, and a Born tensor is that of the atom at its site's listed position, with a row for each direction of the field.", "The listed frequencies are harmonic, at Γ and transverse, with each degenerate set given once. Stability away from Γ wasn't calculated.", "The values leave out spin–orbit coupling.", "The remaining notes are on the crystal's structure and ground state.", "Pr is calculated as trivalent, with its 4f electrons held in the core, so their moment and levels are left out. Its PAW file is pslibrary's, regenerated with an added f projector that was set by agreement with VASP.", "Pr's filled 4f level can really lie above the anions' bands, and narrow the gap greatly.", "The gap in r²SCAN is usually too narrow, unless a real 4f level lies inside it.", "With spin–orbit coupling a gap in r²SCAN is usually too narrow, so it needn't be nearer the real one than the gap without.", "The ground state's values with spin–orbit coupling are our DFT code's without it, plus the changes that VASP finds in r²SCAN, since our DFT code can't add it with our PAW files that hold 4f electrons in the core."], "caution": "Some of these results are doubtful; see the notes after them.", "values": {"static_permittivity": 19.9, "electronic_permittivity": 6.23, "ionic_permittivity": 13.6, "refractive_index": 2.5, "principal_refractive_indices": [2.338, 2.571, 2.571], "birefringence": 0.233, "reflectance_below_the_gap": 0.183, "electronic_polarisability_Å3_per_formula_unit": 16.6, "static_permittivity_tensor": [[22.8, 0, 0], [0, 22.8, 0], [0, 0, 14.1]], "electronic_permittivity_tensor": [[6.61, 0, 0], [0, 6.61, 0], [0, 0, 5.47]], "born_charges_e": [{"site": "Pr", "mean": 4.28, "tensor": [[4.46, 0, 0], [0, 4.46, 0], [0, 0, 3.91]]}, {"site": "O", "mean": -3.02, "tensor": [[-3.07, 0, 0], [0, -3.07, 0], [0, 0, -2.91]]}, {"site": "Te", "mean": -2.52, "tensor": [[-2.78, 0, 0], [0, -2.78, 0], [0, 0, -1.99]]}], "infrared_active_frequencies_cm-1": [69, 98, 344, 427], "permittivity_that_each_adds": [7.2, 1.9, 3.56, 0.98], "other_optical_frequencies_cm-1": [123, 196, 344, 470], "highest_polar_longitudinal_frequency_cm-1": 532}, "structure": {"cell": {"a": 4.097, "c": 13.063}, "sites": [["Pr", "4e", 0, 0, 0.3406], ["O", "4d", 0, 0.5, 0.25], ["Te", "2a", 0, 0, 0]], "relaxed_in": "r²SCAN", "starting_structure": "a measured one from the Crystallography Open Database"}, "ground_state": {"method": "r²SCAN", "program": "our DFT code", "energy_above_hull_meV_per_atom": 0, "magnetic_order_without_4f_moments": "none"}, "notes_on_the_results": {"notes": ["The k-mesh may be coarse for the vibrations. It wasn't refined further, since a small error in their forces would change the static permittivity by under 4%.", "Of the 13.6 that the ions add to the mean permittivity, 7.20 comes from the vibration at 69 cm⁻¹ (kinetic energy 71% Te and 27% Pr), 3.56 from that at 344 cm⁻¹ (91% O) and 1.90 from that at 98 cm⁻¹ (70% Te and 30% Pr). The polar vibrations' mean frequency, weighted by what each adds and taken over inverse squares, is 88 cm⁻¹.", "The lowest optical vibration's kinetic energy is 71% Te and 27% Pr, and the highest one's 99% O.", "The structure's symmetry forbids piezoelectricity.", "The remaining notes are on the crystal's structure and ground state.", "The ground state's band edges weren't searched for again with spin–orbit coupling, so its gap with that may be too wide."]}, "run_times": {"this_property": ["Our DFT code, r²SCAN DFPT Γ-point phonons, permittivity and Born charges with their ground state (5 atoms, 147 k-points, 256-point k-mesh for the field's response in a reduced basis, 1,872-point k-mesh for the sum of the electric susceptibility): 3.2 min on 4 vCPUs (Intel Xeon)."]}}